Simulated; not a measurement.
{"material": "amorphous SiO₂/largely crystalline HfO₂ with an oxide layer of 75% Sn and 25% Na", "family": "dipole layers between amorphous silica and largely crystalline hafnia", "design": {"dopant": "Na", "codopant": "Sn", "share": 75}, "added_cations_1e14_per_cm2": {"Na": 1.81, "Sn": 5.44}, "method": "Learned potentials made this structure. NEP89 quenched the two films, and PET-MAD relaxed them, and then, with every mass set to 25 u, melted the middle of the stack at 5000 K, held it at 3200 K for 4.5 ps, cooled it to 1400 K in 9 ps and then to 100 K, and relaxed it. r²SCAN at 500 eV (PAW, Γ point, dipole correction) then relaxed it for up to 12 steps, towards 0.12 eV/Å. Atoms tagged 0 stayed where the potentials put them, and those tagged 2 moved as one body. The undoped stacks' and crystalline oxides' values were calculated beforehand in the DFT code, with the same PAW files. A threshold shift is the vacuum step of a blank, which is the same stack with a layer of HfO₂, less this stack's.", "check_against_measurements": "This method missed its check: for six elements, differences between mean shifts were 0.32 V off, where 0.25 was allowed and predicting no change gives 0.44. That supports a large change's direction, and not its size. The other quantities are unchecked. No measured shift was compared for Na. No measured shift was compared for Sn.", "limits": "There is no silicon channel, gate metal or fixed charge, and the layer was put at the interface by hand. The potentials have no explicit long-range electrostatics. PET-MAD's energies favour large dipoles more than r²SCAN's do, so it probably exaggerates differences between layers. The slab's free faces can set its gap. The melt's height is fixed by an assumed volume for each oxide, which the added thickness mostly repeats.", "note": "This is one small glass. Its step scatters from glass to glass by 0.6 to 1.2 V, depending on the layer, so only the mean of many is a prediction. A state's shares are as the DFT code divides it among the atoms, and another division would give other shares.", "zero_of_the_shifts": "The blank only adds HfO₂ to HfO₂, which should shift nothing, yet its vacuum step lies 0.26 ± 0.05 V from that of the stack with no layer, for an unknown cause. So the zero of these shifts is unsure by about that much, and those from the blank were mostly more negative than the measured ones.", "threshold_shift_of_all_cells_V": {"mean": -0.454, "standard_error": 0.077, "cells": 123, "mean_from_the_stack_with_no_layer": -0.196}, "r2SCAN": {"vacuum_step_hafnia_less_silica_eV": -0.328, "slab_gap_eV": 2.885, "highest_filled_state_shares": {"O": 0.95, "Si": 0.0, "Hf": 0.04, "Sn": 0.01, "Na": 0.0}, "lowest_empty_state_shares": {"O": 0.57, "Si": 0.03, "Hf": 0.05, "Sn": 0.34, "Na": 0.01}, "threshold_shift_V": -1.616, "largest_force_left_eV_per_angstrom": 0.095, "dopants": {"Na": {"effective_coordination_number": 4.72, "oxygen_bond_angstrom": 2.448, "share_of_its_oxygens_on_Si": 0.64, "share_of_its_oxygens_on_Hf": 0.36}, "Sn": {"effective_coordination_number": 4.58, "oxygen_bond_angstrom": 2.01, "share_of_its_oxygens_on_Si": 0.32, "share_of_its_oxygens_on_Hf": 0.68}}, "Si_O_Si_bridges": 42, "oxygens_on_one_Si": 12, "O_O_bonds": 0}, "structure_from_the_learned_potentials": {"cell_angstrom": [10.5, 10.5, 29.0], "elements": "O O O O O Si Si O Si Si Si Si O O O O O O Si O O O Si O Si Si O Si Si O O O O O O Si O O O O Si O O O O Si Si Si O O O Si Si Si O O O O O O O Si O O O Si O O Si Si O O Hf Hf O Hf Hf O Hf O O O O O Hf O O O O Hf O O Hf Hf Hf Hf Hf O Hf O O Hf Hf O O O O O O O O Hf O O Hf O Hf O O O O O Hf O O Hf O O O O O Hf O O O O Hf O Hf O O O Hf O Sn Na Na O O O O Sn Sn Sn O Sn O O O O Sn O O O O", "tags": "111000101010110100111100010011000101110011101011010100111101110001110000212121122211121111122121111122212111222222222221211111122122211121121222111111111111111111111", "positions_angstrom": [[8.91, 9.904, 10.504], [1.532, 7.574, 10.112], [7.781, 10.105, 12.949], [3.056, 2.138, 5.296], [9.836, 2.84, 7.588], [6.588, 8.017, 8.545], [7.137, 8.609, 13.16], [6.633, 6.939, 7.341], [2.898, 8.2, 9.457], [5.746, 5.693, 6.853], [3.421, 1.856, 16.503], [9.728, 3.36, 6.034], [10.321, 8.409, 8.6], [5.855, 3.108, 12.538], [7.892, 8.933, 8.39], [1.413, 0.934, 11.743], [4.562, 0.267, 6.463], [6.863, 2.815, 7.528], [7.913, 6.591, 10.958], [0.545, 3.403, 11.893], [7.965, 5.008, 14.563], [6.728, 7.172, 9.926], [1.737, 2.535, 6.129], [1.404, 1.349, 7.205], [3.181, 6.99, 6.708], [0.174, 7.008, 9.377], [0.522, 5.616, 8.537], [4.098, 9.515, 7.329], [8.159, 0.41, 11.565], [5.564, 8.641, 12.75], [2.936, 9.624, 8.481], [5.341, 8.984, 8.218], [10.031, 4.957, 6.159], [8.34, 2.132, 15.234], [1.696, 6.51, 6.307], [0.244, 1.949, 11.277], [3.93, 8.074, 10.721], [2.858, 10.347, 13.447], [3.284, 7.019, 8.343], [5.412, 4.876, 8.214], [2.794, 1.209, 12.573], [0.404, 1.877, 9.677], [9.392, 6.637, 10.275], [1.871, 3.975, 6.898], [2.448, 3.11, 16.722], [6.883, 3.196, 5.934], [2.047, 6.596, 13.965], [1.291, 3.7, 13.326], [3.531, 8.483, 6.207], [5.098, 6.096, 12.129], [0.426, 2.668, 5.173], [4.457, 7.575, 12.227], [5.512, 3.273, 8.328], [0.095, 1.511, 8.161], [9.262, 1.554, 11.804], [7.958, 7.617, 12.201], [1.773, 5.252, 13.098], [2.081, 8.627, 16.18], [6.562, 4.777, 5.804], [4.134, 1.341, 11.64], [6.756, 1.044, 11.034], [9.214, 9.548, 8.943], [9.449, 0.382, 8.063], [4.343, 6.039, 6.128], [8.344, 2.953, 5.326], [5.546, 2.111, 11.332], [5.37, 2.952, 9.902], [7.563, 5.135, 11.511], [0.892, 5.282, 6.999], [4.426, 1.811, 6.086], [4.299, 2.592, 7.509], [5.72, 2.302, 5.238], [7.474, 1.918, 23.397], [10.34, 1.212, 19.333], [2.221, 0.775, 23.816], [0.912, 6.595, 19.834], [3.973, 1.925, 23.396], [5.871, 4.466, 20.18], [9.496, 8.973, 18.456], [2.218, 6.029, 23.824], [0.47, 3.178, 21.818], [9.221, 8.468, 23.765], [7.44, 8.629, 18.7], [1.0, 8.076, 18.386], [3.942, 1.521, 19.883], [5.725, 0.775, 23.82], [3.725, 3.33, 19.072], [2.328, 6.119, 15.486], [0.488, 10.462, 17.861], [4.313, 8.459, 19.727], [9.598, 9.99, 20.162], [0.468, 5.704, 22.009], [3.968, 7.179, 23.394], [0.837, 6.931, 16.585], [9.221, 9.836, 22.287], [2.401, 9.869, 17.746], [7.512, 6.546, 19.372], [5.979, 1.717, 19.189], [9.447, 3.533, 16.001], [10.36, 2.843, 17.735], [9.218, 6.027, 23.827], [0.47, 1.921, 23.397], [5.722, 9.84, 22.291], [7.351, 3.582, 17.431], [5.72, 6.031, 23.823], [2.895, 7.029, 19.718], [5.55, 6.899, 19.858], [4.437, 8.993, 17.829], [7.473, 0.453, 21.999], [5.72, 3.217, 23.771], [9.222, 3.213, 23.779], [2.22, 9.842, 22.288], [2.217, 8.47, 23.76], [0.47, 8.43, 21.807], [7.471, 7.176, 23.396], [0.47, 0.457, 22.001], [9.22, 4.586, 22.304], [7.48, 3.176, 21.818], [5.717, 8.471, 23.766], [2.751, 9.988, 19.893], [3.971, 8.431, 21.808], [5.484, 10.035, 20.171], [1.674, 3.587, 18.444], [2.066, 4.8, 20.215], [2.554, 2.627, 13.368], [6.459, 10.328, 18.2], [8.571, 4.833, 19.878], [7.475, 8.425, 21.81], [3.97, 5.703, 22.011], [7.207, 6.278, 17.412], [3.974, 0.457, 22.003], [5.721, 4.591, 22.301], [2.222, 3.216, 23.771], [3.745, 1.007, 17.933], [8.8, 2.063, 19.975], [9.507, 8.085, 16.527], [0.469, 7.178, 23.393], [9.446, 7.219, 19.602], [4.132, 5.294, 19.525], [9.219, 0.77, 23.817], [1.716, 1.932, 19.653], [7.472, 5.703, 22.01], [2.218, 4.589, 22.3], [3.972, 3.178, 21.814], [5.662, 4.149, 16.514], [4.409, 7.213, 16.093], [4.394, 5.421, 10.142], [6.542, 10.296, 16.207], [5.362, 5.206, 14.866], [4.837, 2.404, 15.971], [0.828, 7.698, 14.139], [7.353, 3.22, 19.509], [6.433, 4.879, 13.186], [8.4, 0.245, 15.691], [3.248, 7.481, 13.301], [8.203, 6.672, 15.746], [4.511, 5.366, 17.606], [10.13, 10.474, 14.762], [1.034, 5.545, 18.107], [8.498, 0.294, 17.78], [1.413, 9.697, 14.629], [7.338, 8.124, 14.68], [0.347, 3.473, 14.599], [2.538, 0.59, 15.949], [9.851, 5.575, 16.134]]}, "structure_after_r2SCAN": {"cell_angstrom": [10.5, 10.5, 29.0], "elements": "O O O O O Si Si O Si Si Si Si O O O O O O Si O O O Si O Si Si O Si Si O O O O O O Si O O O O Si O O O O Si Si Si O O O Si Si Si O O O O O O O Si O O O Si O O Si Si O O Hf Hf O Hf Hf O Hf O O O O O Hf O O O O Hf O O Hf Hf Hf Hf Hf O Hf O O Hf Hf O O O O O O O O Hf O O Hf O Hf O O O O O Hf O O Hf O O O O O Hf O O O O Hf O Hf O O O Hf O Sn Na Na O O O O Sn Sn Sn O Sn O O O O Sn O O O O", "tags": "111000101010110100111100010011000101110011101011010100111101110001110000212121122211121111122121111122212111222222222221211111122122211121121222111111111111111111111", "positions_angstrom": [[9.023, 9.915, 10.486], [1.548, 7.609, 10.097], [7.966, 10.165, 12.952], [3.056, 2.138, 5.296], [9.836, 2.84, 7.588], [6.588, 8.017, 8.545], [7.226, 8.698, 13.095], [6.633, 6.939, 7.341], [2.918, 8.209, 9.444], [5.746, 5.693, 6.853], [3.734, 2.123, 16.212], [9.728, 3.36, 6.034], [10.348, 8.412, 8.523], [6.041, 3.19, 12.506], [7.892, 8.933, 8.39], [1.621, 1.044, 11.643], [4.562, 0.267, 6.463], [6.863, 2.815, 7.528], [7.977, 6.652, 10.94], [0.734, 3.506, 11.774], [8.126, 5.174, 14.535], [6.767, 7.192, 9.923], [1.737, 2.535, 6.129], [1.404, 1.349, 7.205], [3.181, 6.99, 6.708], [0.208, 7.037, 9.342], [0.522, 5.616, 8.537], [4.098, 9.515, 7.329], [8.348, 0.458, 11.558], [5.72, 8.831, 12.512], [2.936, 9.624, 8.481], [5.341, 8.984, 8.218], [10.031, 4.957, 6.159], [8.649, 2.383, 14.928], [1.696, 6.51, 6.307], [0.406, 2.027, 11.244], [3.995, 8.099, 10.647], [3.133, 10.436, 13.252], [3.284, 7.019, 8.343], [5.412, 4.876, 8.214], [3.013, 1.327, 12.448], [0.453, 1.906, 9.646], [9.427, 6.703, 10.225], [1.871, 3.975, 6.898], [2.802, 3.411, 16.404], [6.883, 3.196, 5.934], [2.267, 6.726, 13.81], [1.53, 3.867, 13.172], [3.531, 8.483, 6.207], [5.307, 6.222, 12.057], [0.426, 2.668, 5.173], [4.642, 7.685, 12.119], [5.512, 3.273, 8.328], [0.095, 1.511, 8.161], [9.465, 1.577, 11.82], [8.075, 7.7, 12.159], [2.056, 5.4, 12.886], [2.389, 8.865, 15.936], [6.562, 4.777, 5.804], [4.348, 1.413, 11.536], [6.972, 1.129, 11.012], [9.236, 9.535, 8.919], [9.449, 0.382, 8.063], [4.343, 6.039, 6.128], [8.344, 2.953, 5.326], [5.758, 2.181, 11.315], [5.493, 3.002, 9.897], [7.716, 5.181, 11.487], [0.892, 5.282, 6.999], [4.426, 1.811, 6.086], [4.299, 2.592, 7.509], [5.72, 2.302, 5.238], [7.821, 2.332, 23.079], [10.713, 1.593, 19.044], [2.568, 1.189, 23.499], [1.216, 6.957, 19.559], [4.32, 2.339, 23.079], [6.279, 4.907, 19.847], [9.769, 9.334, 18.201], [2.565, 6.442, 23.507], [0.818, 3.592, 21.5], [9.568, 8.882, 23.448], [7.721, 9.0, 18.471], [1.248, 8.421, 18.098], [4.295, 1.9, 19.574], [6.073, 1.188, 23.502], [4.119, 3.712, 18.726], [2.511, 6.269, 15.33], [0.79, 10.806, 17.57], [4.632, 8.836, 19.426], [9.925, 10.383, 19.864], [0.815, 6.118, 21.692], [4.316, 7.592, 23.076], [1.05, 7.228, 16.345], [9.568, 10.25, 21.97], [2.69, 10.179, 17.475], [7.834, 6.901, 19.303], [6.331, 2.11, 18.886], [9.628, 3.83, 15.796], [10.693, 3.191, 17.47], [9.566, 6.44, 23.509], [0.817, 2.335, 23.08], [6.069, 10.253, 21.974], [7.671, 3.881, 17.158], [6.068, 6.444, 23.506], [3.196, 7.425, 19.384], [5.844, 7.294, 19.668], [4.747, 9.337, 17.521], [7.82, 0.867, 21.681], [6.067, 3.631, 23.454], [9.569, 3.627, 23.462], [2.567, 10.256, 21.97], [2.565, 8.883, 23.442], [0.817, 8.844, 21.489], [7.818, 7.589, 23.079], [0.817, 0.87, 21.684], [9.568, 4.999, 21.987], [7.827, 3.59, 21.5], [6.064, 8.885, 23.448], [3.049, 10.347, 19.608], [4.319, 8.844, 21.49], [5.782, 10.45, 19.846], [2.028, 3.961, 18.106], [2.434, 5.167, 19.904], [2.776, 2.766, 13.207], [6.764, 10.666, 17.893], [8.987, 5.188, 19.674], [7.823, 8.839, 21.492], [4.317, 6.117, 21.693], [7.5, 6.538, 17.372], [4.321, 0.87, 21.686], [6.068, 5.005, 21.984], [2.57, 3.63, 23.454], [4.045, 1.325, 17.66], [9.184, 2.436, 19.718], [9.701, 8.411, 16.248], [0.816, 7.591, 23.076], [9.753, 7.611, 19.38], [4.459, 5.688, 19.268], [9.567, 1.184, 23.5], [2.089, 2.33, 19.335], [7.82, 6.116, 21.692], [2.565, 5.003, 21.983], [4.32, 3.592, 21.497], [5.873, 4.402, 16.402], [4.689, 7.547, 15.789], [4.441, 5.339, 10.239], [6.892, 10.514, 15.881], [5.49, 5.372, 14.726], [5.189, 2.638, 15.736], [1.052, 7.846, 13.952], [7.737, 3.585, 19.249], [6.615, 4.971, 13.152], [8.732, 0.519, 15.408], [3.494, 7.634, 13.244], [8.388, 6.908, 15.665], [4.778, 5.781, 17.344], [10.417, 10.676, 14.416], [1.269, 5.876, 17.863], [8.794, 0.657, 17.483], [1.664, 9.851, 14.396], [7.22, 8.088, 14.575], [0.596, 3.747, 14.446], [2.838, 0.86, 15.671], [10.078, 5.87, 15.916]]}, "run_times": ["melt and quench of 2 cells with the learned potential PET-MAD, 64 runs (165 atoms): 2,116 to 9,102 s each on 4 vCPUs (AMD EPYC, Intel Xeon).", "r²SCAN relaxation, 128 runs (165 atoms): 138 to 1,027 s each on 16 vCPUs (AMD EPYC, Intel Xeon).", "HSE06 single point, 4 runs (165 atoms): 750 to 912 s each on 16 vCPUs (Intel Xeon)."]}